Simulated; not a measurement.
{"formula": "Sc2MgAl", "space_group": "P4/mmm", "property": "plasma frequency and Fermi velocity", "method": {"name": "r²SCAN", "program": "The DFT code and BoltzTraP2 26.3.1", "known_error": "In our tests on 28 metals, its plasma frequencies missed the measured ones by 13% in the median and were mostly too high, most of all in the magnets Fe and FeSn, at 1.7 and 2.6 times the measured."}, "notes": ["BoltzTraP2 interpolated the bands from 231 irreducible k-points. The sums over the Fermi surface are at 300 K, without spin–orbit coupling. The plasma frequency is Drude's, unscreened. All electrons are taken to have one mean free path λ, which isn't calculated. Correlations that make electrons heavier are left out."], "structure": {"cell": {"a": 4.876, "c": 3.516}, "sites": [["Sc", "2e", 0, 0.5, 0.5], ["Mg", "1a", 0, 0, 0], ["Al", "1c", 0.5, 0.5, 0]], "relaxed_in": "r²SCAN", "starting_structure": "a calculated one from the Open Quantum Materials Database"}, "values": {"plasma_frequency_eV": 4.07, "rms_fermi_velocity_1e5_m_per_s": 4.42, "resistivity_times_mean_free_path_1e-16_ohm_m2": 13.7, "lowest_plasma_frequency_eV": 4.01, "highest_plasma_frequency_eV": 4.17, "resistivity_times_mean_free_path_along_best_axis_1e-16_ohm_m2": 13.2, "resistivity_times_mean_free_path_along_worst_axis_1e-16_ohm_m2": 14.0}, "ground_state": {"method": "r²SCAN", "program": "dft", "energy_above_hull_meV_per_atom": 20, "magnetic_order": "none"}, "notes_on_the_results": {"notes": ["The plasma frequency is 4.01 eV in the ab plane and 4.17 along c, with a root mean square of 4.07. On their own k-mesh, these sums have 0.68 states per eV and atom at the Fermi level.", "The resistivity times λ is 14.0 × 10⁻¹⁶ Ω m² in the ab plane and 13.2 along c, with a harmonic mean of 13.7.", "The remaining notes are on the crystal's structure and ground state.", "The crystal lies 20 meV per atom above another structure of this formula, one from the Materials Project in space group Fm-3m."]}, "run_times": {"this_property": ["r²SCAN single point with band energies, 3 runs (4 atoms, 504 k-points): from 9 s (bands at 100 k-points) to 12 s (bands at 320 k-points) on 4 vCPUs (AMD EPYC), summing to 32 s.", "BoltzTraP2, band interpolation and Boltzmann transport, 2 runs (4 atoms, 4 bands): 5 s (231 irreducible k-points) and 6 s (100 irreducible k-points) on 4 vCPUs (AMD EPYC).", "Together these used 2.9 vCPU-minutes."]}}